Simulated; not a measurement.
{"formula": "Gd2SCl4", "space_group": "C2/c", "property": "electronic permittivity and Born charges", "method": {"name": "HSE06 perturbation theory, with the ions held, on the structure from r²SCAN, in its magnetic order", "program": "dft", "known_error": "In our tests of HSE06 on 15 magnetic insulators, beside four in which it gave no value or didn't finish, the electronic permittivity was typically 6% from the measured one, and no crystal's mean error was much over 10%, except in two compounds of Eu, whose values were 20 and 51% too high."}, "notes": ["The indices and the reflectance, at normal incidence, hold well below the gap and above the vibrations, and the polarisability is by Clausius and Mossotti's relation. A single permittivity is a mean over directions, and the single index and the reflectance follow from the mean electronic permittivity. The principal indices are listed lowest first, and the birefringence is their spread.", "Tensors have x along a and y in the plane of a and b, and a Born tensor is that of the atom at its site's listed position, with a row for each direction of the field. An element's sites are numbered in the structure's order.", "The structure's stability wasn't tested in HSE06.", "The remaining notes are on the crystal's structure and ground state.", "The gap of a halide in r²SCAN is typically 25 to 35% too narrow, by our tests.", "r²SCAN can choose the wrong magnetic order, or give one to a crystal that really has none."], "caution": "Some of these results are doubtful; see the notes after them.", "structure": {"cell": {"a": 15.255, "b": 6.374, "c": 6.949, "beta": 98.03}, "sites": [["Gd", "8f", 0.1076, 0.2055, 0.0777], ["S", "4e", 0, 0.9358, 0.25], ["Cl", "8f", 0.0899, 0.3992, 0.4222], ["Cl", "8f", 0.2191, 0.0809, 0.8192]], "relaxed_in": "r²SCAN", "starting_structure": "a calculated one from the Materials Project"}, "values": {"electronic_permittivity": 4.14, "refractive_index": 2.03, "principal_refractive_indices": [2.004, 2.023, 2.076], "birefringence": 0.073, "reflectance_below_the_gap": 0.116, "electronic_polarisability_Å3_per_formula_unit": 20.4, "electronic_permittivity_tensor": [[4.09, 0, -0.02], [0, 4.01, 0], [-0.02, 0, 4.31]], "born_charges_e": [{"site": "Gd", "mean": 3.95, "tensor": [[3.81, 0.26, -0.06], [0.17, 3.84, 0.16], [-0.07, -0.17, 4.21]]}, {"site": "S", "mean": -2.22, "tensor": [[-1.98, 0, -0.18], [0, -1.78, 0], [-0.23, 0, -2.89]]}, {"site": "Cl1", "mean": -1.44, "tensor": [[-0.94, -0.11, 0.17], [-0.07, -1.86, -0.71], [0.24, -0.78, -1.51]]}, {"site": "Cl2", "mean": -1.41, "tensor": [[-1.87, -0.43, -0.01], [-0.42, -1.09, -0.53], [-0.06, -0.58, -1.25]]}]}, "ground_state": {"method": "r²SCAN", "program": "dft", "energy_above_hull_meV_per_atom": 2, "magnetic_order": "antiferromagnetic", "kind_of_order_is_decided_in_this_method": false}, "notes_on_the_results": {"notes": ["Those differ slightly, which adds to the error of any difference between the runs, and can by itself fail a check.", "The field's k-mesh was a little too coarse. So HSE06's response is corrected by half of the change that PBEsol shows from that mesh to a converged one, since HSE06's electronic permittivity changed by about that share in our tests. Uncorrected, the mean electronic permittivity is 4.05.", "The remaining notes are on the crystal's structure and ground state.", "Learned potentials relaxed some other structures of this formula and put them higher, and DFT didn't calculate them, so one may still be lower.", "The magnetic order is undecided, since the lowest states are too close to rank with confidence."]}, "run_times": {"this_property": ["HSE06 single point (14 atoms, 9 k-points, spin-polarised): 27 s on 16 vCPUs (AMD EPYC).", "HSE06 DFPT permittivity and Born charges with their ground state (14 atoms, 9 k-points, spin-polarised): 11 min on 32 vCPUs (AMD EPYC).", "PBEsol single point (14 atoms, 36 k-points, spin-polarised): 20 s on 4 vCPUs (AMD EPYC).", "PBEsol single point (14 atoms, 120 k-points, spin-polarised): 19 s on 16 vCPUs (AMD EPYC).", "PBEsol single point with band energies, 2 runs (14 atoms, 120 k-points, spin-polarised): 27 s (bands at 33 k-points) and 33 s (bands at 79 k-points) on 16 vCPUs (AMD EPYC).", "PBEsol DFPT permittivity and Born charges with their ground state (14 atoms, 9 k-points, spin-polarised): 50 s on 16 vCPUs (AMD EPYC).", "PBEsol DFPT permittivity and Born charges with their ground state (14 atoms, 48 k-points, further k-points of its own for the field's response, spin-polarised): 80 s on 16 vCPUs (AMD EPYC).", "Together these used 7.1 vCPU-hours."]}}